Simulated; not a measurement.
{"material": "amorphous SiO₂/largely crystalline HfO₂ with an oxide layer of 75% P and 25% Li", "family": "dipole layers between amorphous silica and largely crystalline hafnia", "design": {"dopant": "Li", "codopant": "P", "share": 75}, "added_cations_1e14_per_cm2": {"Li": 1.81, "P": 5.44}, "method": "Learned potentials made this structure. NEP89 quenched the two films, and PET-MAD relaxed them, and then, with every mass set to 25 u, melted the middle of the stack at 5000 K, held it at 3200 K for 4.5 ps, cooled it to 1400 K in 9 ps and then to 100 K, and relaxed it. r²SCAN at 500 eV (PAW, Γ point, dipole correction) then relaxed it for up to 12 steps, towards 0.12 eV/Å. Atoms tagged 0 stayed where the potentials put them, and those tagged 2 moved as one body. The undoped stacks' and crystalline oxides' values were calculated beforehand in the DFT code, with the same PAW files. A threshold shift is the vacuum step of a blank, which is the same stack with a layer of HfO₂, less this stack's. In trials with P alone, no chain of bonds joined the silica to the hafnia in 3 of 16 cells. The shift of such a cell is that of two separate faces with the oxide between them, and not of a bonded gate stack.", "check_against_measurements": "This method missed its check: for six elements, differences between mean shifts were 0.32 V off, where 0.25 was allowed and predicting no change gives 0.44. That supports a large change's direction, and not its size. The other quantities are unchecked. No measured shift was compared for Li. No measured shift was compared for P.", "limits": "There is no silicon channel, gate metal or fixed charge, and the layer was put at the interface by hand. The potentials have no explicit long-range electrostatics. PET-MAD's energies favour large dipoles more than r²SCAN's do, so it probably exaggerates differences between layers. The slab's free faces can set its gap. The melt's height is fixed by an assumed volume for each oxide, which the added thickness mostly repeats.", "note": "This is one small glass. Its step scatters from glass to glass by 0.6 to 1.2 V, depending on the layer, so only the mean of many is a prediction. A state's shares are as the DFT code divides it among the atoms, and another division would give other shares.", "zero_of_the_shifts": "The blank only adds HfO₂ to HfO₂, which should shift nothing, yet its vacuum step lies 0.26 ± 0.05 V from that of the stack with no layer, for an unknown cause. So the zero of these shifts is unsure by about that much, and those from the blank were mostly more negative than the measured ones.", "threshold_shift_of_all_cells_V": {"mean": -0.681, "standard_error": 0.123, "cells": 127, "mean_from_the_stack_with_no_layer": -0.417}, "r2SCAN": {"vacuum_step_hafnia_less_silica_eV": -1.913, "slab_gap_eV": 4.107, "highest_filled_state_shares": {"Si": 0.0, "O": 0.94, "Hf": 0.02, "P": 0.03, "Li": 0.01}, "lowest_empty_state_shares": {"Si": 0.0, "O": 0.39, "Hf": 0.61, "P": 0.0, "Li": 0.0}, "threshold_shift_V": 0.387, "largest_force_left_eV_per_angstrom": 0.097, "dopants": {"Li": {"effective_coordination_number": 3.34, "oxygen_bond_angstrom": 1.97, "share_of_its_oxygens_on_Si": 0.14, "share_of_its_oxygens_on_Hf": 0.29}, "P": {"effective_coordination_number": 3.86, "oxygen_bond_angstrom": 1.535, "share_of_its_oxygens_on_Si": 0.0, "share_of_its_oxygens_on_Hf": 0.73}}, "Si_O_Si_bridges": 48, "oxygens_on_one_Si": 0, "O_O_bonds": 0}, "structure_from_the_learned_potentials": {"cell_angstrom": [10.5, 10.5, 30.0], "elements": "Si Si O O Si O Si O Si Si O O O O O O Si O O Si O O Si O O O O O Si O O O O Si O O Si Si O O Si O Si Si O O Si Si O O O O O O Si O O O O O O O Si O O Si O Si Si O O Si O O O Hf Hf O Hf Hf O Hf Hf O O O O O O Hf O O O O O O O O O Hf Hf O O O Hf Hf O O O Hf O O O O Hf O Hf O O Hf Hf O Hf Hf Hf Hf O O O O O Hf O Hf O O O O O Hf O O O Hf O O O O P O O Li P P O O O O P O O P O O P Li O O", "tags": "101011110001111000100001101100000001100111100011101010011100011000010001112212221112122122111221222121121112122221211122121121211122221121211122111111111111111111111111", "positions_angstrom": [[0.825, 4.04, 12.018], [3.743, 7.962, 6.324], [9.578, 7.856, 12.854], [6.683, 7.696, 8.219], [9.254, 6.429, 12.102], [1.216, 7.814, 9.656], [6.268, 9.628, 12.193], [2.714, 5.628, 9.375], [7.82, 4.75, 7.377], [2.595, 2.684, 7.653], [5.491, 1.182, 6.49], [2.574, 0.761, 12.537], [5.004, 5.477, 12.675], [5.24, 0.217, 12.885], [6.056, 9.827, 10.572], [7.615, 5.301, 8.895], [2.109, 6.927, 8.633], [10.08, 1.79, 8.489], [6.092, 6.719, 10.608], [6.416, 6.373, 9.103], [4.412, 10.348, 8.452], [3.906, 3.559, 7.972], [4.159, 0.345, 6.916], [7.857, 9.901, 12.526], [5.944, 8.097, 12.71], [9.396, 4.462, 7.213], [4.303, 2.81, 12.783], [4.316, 1.245, 10.683], [6.806, 7.455, 6.607], [1.114, 6.364, 7.501], [6.284, 1.548, 8.986], [2.072, 2.208, 9.089], [2.573, 7.153, 5.471], [4.028, 4.717, 9.093], [5.128, 5.672, 8.44], [0.396, 3.622, 10.478], [10.093, 8.028, 9.743], [6.64, 1.864, 7.421], [7.368, 5.939, 6.351], [2.392, 4.546, 12.174], [0.987, 1.091, 12.423], [10.288, 5.222, 12.488], [9.393, 9.387, 12.287], [9.496, 8.738, 6.679], [3.752, 9.564, 6.024], [1.523, 3.654, 6.98], [4.102, 1.253, 12.285], [0.589, 2.182, 9.708], [4.451, 4.132, 10.528], [0.493, 5.216, 5.284], [7.703, 6.037, 12.528], [6.892, 3.44, 7.144], [0.666, 2.642, 12.876], [9.544, 8.254, 8.24], [1.056, 6.641, 5.909], [9.421, 6.741, 10.501], [9.702, 9.289, 10.687], [0.567, 1.053, 10.848], [3.296, 7.754, 7.888], [2.926, 1.389, 6.762], [8.011, 1.134, 7.024], [10.492, 10.393, 13.025], [4.014, 4.267, 12.087], [10.473, 7.84, 5.726], [5.292, 7.533, 5.991], [9.605, 1.288, 6.995], [10.063, 10.273, 6.614], [5.289, 0.459, 9.676], [0.107, 3.94, 6.276], [7.954, 8.522, 6.137], [10.096, 2.412, 5.887], [6.17, 6.553, 12.202], [0.154, 5.65, 21.012], [2.992, 9.462, 20.995], [1.933, 3.99, 22.899], [8.653, 0.489, 24.281], [2.827, 4.484, 17.09], [4.651, 7.494, 22.706], [3.406, 0.491, 24.291], [6.067, 2.24, 23.181], [0.669, 0.518, 19.09], [7.105, 2.054, 19.405], [9.862, 3.856, 20.572], [9.904, 3.993, 22.695], [8.135, 10.408, 20.168], [9.902, 0.492, 22.699], [4.702, 2.244, 24.657], [3.383, 2.25, 20.79], [4.652, 0.494, 22.703], [0.82, 5.741, 23.181], [1.789, 1.035, 15.012], [4.142, 7.785, 16.417], [8.61, 2.282, 20.872], [9.901, 7.492, 22.696], [1.932, 7.493, 22.901], [0.296, 9.326, 21.076], [9.95, 2.243, 24.655], [7.51, 9.242, 24.705], [7.51, 5.737, 24.71], [1.833, 9.337, 19.108], [6.067, 9.241, 23.183], [1.705, 7.487, 19.981], [2.818, 3.998, 19.018], [2.259, 2.241, 24.716], [3.588, 7.523, 20.892], [4.459, 0.434, 20.591], [2.01, 8.789, 17.159], [2.26, 9.242, 24.716], [5.851, 5.699, 20.754], [3.404, 7.491, 24.293], [7.182, 0.491, 22.889], [4.652, 3.998, 22.705], [1.932, 0.491, 22.903], [10.271, 8.408, 18.599], [0.819, 2.24, 23.184], [5.878, 2.187, 21.043], [7.134, 5.906, 19.147], [6.062, 7.529, 18.107], [9.951, 9.237, 24.655], [8.656, 7.487, 24.282], [6.913, 9.2, 19.314], [7.509, 2.238, 24.704], [2.045, 2.083, 19.288], [10.154, 7.507, 20.479], [0.818, 9.24, 23.184], [9.856, 0.643, 20.612], [7.182, 3.991, 22.891], [3.184, 0.433, 18.988], [6.669, 2.467, 17.235], [3.18, 5.625, 21.165], [7.179, 7.489, 22.897], [3.404, 3.991, 24.292], [9.951, 5.738, 24.652], [8.655, 3.988, 24.28], [8.098, 9.172, 17.654], [3.935, 8.257, 18.914], [4.702, 5.742, 24.667], [0.104, 1.827, 16.566], [2.259, 5.742, 24.712], [4.297, 4.135, 20.6], [8.088, 7.461, 20.051], [5.66, 9.142, 20.987], [4.704, 9.243, 24.662], [6.065, 5.738, 23.188], [8.735, 6.747, 17.564], [2.461, 2.251, 17.214], [2.111, 6.321, 16.469], [0.242, 3.332, 18.612], [5.907, 3.751, 17.353], [4.17, 5.914, 18.102], [5.886, 0.446, 19.037], [0.76, 9.569, 14.983], [9.738, 2.755, 17.514], [1.548, 2.149, 15.942], [4.629, 3.836, 16.508], [8.263, 4.376, 19.519], [9.153, 3.821, 16.695], [1.649, 3.64, 15.537], [2.474, 7.78, 16.106], [0.703, 2.305, 21.006], [9.942, 8.463, 16.064], [9.264, 8.198, 17.359], [2.22, 8.216, 14.73], [5.62, 3.722, 18.934], [4.562, 7.342, 17.847], [8.445, 5.407, 16.322], [6.699, 5.054, 17.191], [8.878, 1.768, 18.294]]}, "structure_after_r2SCAN": {"cell_angstrom": [10.5, 10.5, 30.0], "elements": "Si Si O O Si O Si O Si Si O O O O O O Si O O Si O O Si O O O O O Si O O O O Si O O Si Si O O Si O Si Si O O Si Si O O O O O O Si O O O O O O O Si O O Si O Si Si O O Si O O O Hf Hf O Hf Hf O Hf Hf O O O O O O Hf O O O O O O O O O Hf Hf O O O Hf Hf O O O Hf O O O O Hf O Hf O O Hf Hf O Hf Hf Hf Hf O O O O O Hf O Hf O O O O O Hf O O O Hf O O O O P O O Li P P O O O O P O O P O O P Li O O", "tags": "101011110001111000100001101100000001100111100011101010011100011000010001112212221112122122111221222121121112122221211122121121211122221121211122111111111111111111111111", "positions_angstrom": [[0.815, 4.058, 11.997], [3.743, 7.962, 6.324], [9.572, 7.878, 12.856], [6.683, 7.696, 8.219], [9.247, 6.451, 12.102], [1.214, 7.814, 9.658], [6.25, 9.63, 12.19], [2.714, 5.627, 9.375], [7.82, 4.75, 7.377], [2.595, 2.684, 7.653], [5.491, 1.182, 6.49], [2.551, 0.805, 12.642], [4.998, 5.479, 12.669], [5.22, 0.209, 12.893], [6.043, 9.835, 10.574], [7.615, 5.301, 8.895], [2.109, 6.927, 8.633], [10.08, 1.79, 8.489], [6.101, 6.722, 10.608], [6.416, 6.373, 9.103], [4.412, 10.348, 8.452], [3.906, 3.559, 7.972], [4.159, 0.345, 6.916], [7.839, 9.898, 12.511], [5.921, 8.099, 12.706], [9.396, 4.462, 7.213], [4.315, 2.812, 12.778], [4.276, 1.22, 10.698], [6.806, 7.455, 6.607], [1.114, 6.364, 7.501], [6.284, 1.548, 8.986], [2.072, 2.208, 9.089], [2.573, 7.153, 5.471], [4.028, 4.717, 9.093], [5.128, 5.672, 8.44], [0.387, 3.629, 10.462], [10.093, 8.038, 9.743], [6.64, 1.864, 7.421], [7.368, 5.939, 6.351], [2.391, 4.534, 12.158], [0.965, 1.125, 12.436], [10.294, 5.251, 12.468], [9.381, 9.403, 12.279], [9.496, 8.738, 6.679], [3.752, 9.564, 6.024], [1.523, 3.654, 6.98], [4.083, 1.253, 12.307], [0.591, 2.186, 9.706], [4.456, 4.124, 10.523], [0.493, 5.216, 5.284], [7.7, 6.06, 12.533], [6.892, 3.44, 7.144], [0.622, 2.674, 12.861], [9.544, 8.254, 8.24], [1.056, 6.641, 5.909], [9.397, 6.766, 10.503], [9.713, 9.306, 10.686], [0.607, 1.062, 10.85], [3.296, 7.754, 7.888], [2.926, 1.389, 6.762], [8.011, 1.134, 7.024], [10.443, 10.442, 13.029], [4.015, 4.263, 12.078], [10.473, 7.84, 5.726], [5.292, 7.533, 5.991], [9.605, 1.288, 6.995], [10.063, 10.273, 6.614], [5.275, 0.468, 9.681], [0.107, 3.94, 6.276], [7.954, 8.522, 6.137], [10.096, 2.412, 5.887], [6.163, 6.557, 12.199], [-0.204, 6.037, 21.154], [2.636, 9.826, 21.125], [1.568, 4.368, 23.026], [8.288, 0.866, 24.408], [2.5, 4.83, 17.191], [4.286, 7.872, 22.832], [3.041, 0.869, 24.417], [5.702, 2.618, 23.307], [0.307, 0.893, 19.217], [6.767, 2.379, 19.531], [9.521, 4.246, 20.685], [9.538, 4.371, 22.822], [7.745, 10.91, 20.195], [9.537, 0.87, 22.826], [4.337, 2.622, 24.784], [3.028, 2.621, 20.915], [4.287, 0.872, 22.83], [0.454, 6.119, 23.308], [1.446, 1.33, 15.172], [3.785, 8.172, 16.547], [8.27, 2.688, 21.006], [9.536, 7.87, 22.823], [1.567, 7.871, 23.028], [-0.105, 9.7, 21.201], [9.585, 2.621, 24.782], [7.145, 9.62, 24.832], [7.144, 6.114, 24.837], [1.468, 9.703, 19.216], [5.702, 9.619, 23.31], [1.331, 7.867, 20.115], [2.511, 4.355, 19.122], [1.894, 2.619, 24.843], [3.203, 7.872, 21.024], [4.09, 0.809, 20.715], [1.633, 9.115, 17.283], [1.895, 9.619, 24.842], [5.468, 6.101, 20.87], [3.039, 7.869, 24.419], [6.816, 0.868, 23.016], [4.287, 4.376, 22.832], [1.567, 0.869, 23.029], [9.905, 8.781, 18.724], [0.454, 2.618, 23.311], [5.532, 2.558, 21.164], [6.778, 6.302, 19.251], [5.709, 7.944, 18.199], [9.586, 9.615, 24.782], [8.29, 7.865, 24.409], [6.548, 9.596, 19.433], [7.143, 2.616, 24.831], [1.695, 2.452, 19.407], [9.776, 7.877, 20.604], [0.453, 9.618, 23.311], [9.502, 1.032, 20.738], [6.817, 4.369, 23.017], [2.814, 0.794, 19.115], [6.338, 2.83, 17.371], [2.805, 5.975, 21.296], [6.813, 7.867, 23.024], [3.039, 4.368, 24.418], [9.586, 6.116, 24.779], [8.29, 4.366, 24.407], [7.752, 9.572, 17.784], [3.579, 8.62, 19.05], [4.336, 6.12, 24.794], [-0.253, 2.272, 16.647], [1.894, 6.119, 24.838], [3.944, 4.512, 20.714], [7.709, 7.878, 20.194], [5.342, 9.551, 21.132], [4.338, 9.621, 24.788], [5.7, 6.116, 23.315], [8.339, 7.136, 17.732], [2.094, 2.613, 17.336], [1.787, 6.664, 16.578], [-0.066, 3.769, 18.716], [5.579, 4.114, 17.49], [3.849, 6.283, 18.217], [5.486, 0.812, 19.143], [0.404, 9.873, 15.102], [9.413, 3.208, 17.617], [1.215, 2.497, 16.037], [4.303, 4.182, 16.637], [7.938, 4.827, 19.668], [8.826, 4.288, 16.821], [1.382, 3.965, 15.582], [2.128, 8.128, 16.223], [0.352, 2.68, 21.12], [9.561, 8.788, 16.185], [8.894, 8.575, 17.494], [1.877, 8.566, 14.849], [5.29, 4.102, 19.062], [4.212, 7.722, 17.971], [8.058, 5.843, 16.418], [6.356, 5.424, 17.306], [8.56, 2.234, 18.415]]}, "run_times": ["melt and quench of 2 cells with the learned potential PET-MAD, 64 runs (168 atoms): 2,181 to 4,657 s each on 4 vCPUs (AMD EPYC, Intel Xeon).", "r²SCAN relaxation, 128 runs (168 atoms): 106 to 568 s each on 16 vCPUs (AMD EPYC, Intel Xeon).", "HSE06 single point, 4 runs (168 atoms): 390 to 736 s each on 16 vCPUs (AMD EPYC, Intel Xeon)."]}